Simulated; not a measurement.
{"material": "amorphous Hf₆₃Ti₂₇Si₁₀ oxide", "family": "amorphous high-κ oxides", "design": {"base": "Hf", "second": "Ti", "second_percent": 27, "third": "Si", "third_percent": 10, "fourth": null, "fourth_percent": 0, "nitrogen": 0}, "nominal_atomic_percent": {"Hf": 21.0, "O": 66.67, "Si": 3.33, "Ti": 9.0}, "method": "One cell of this glass, which learned potentials quenched from the melt and DFT then relaxed. One cell's values scatter about the glass's. Springs kept the hot anions from pairing. So fast a quench leaves more disorder than a real glass has, and the composition may really crystallise or unmix. VASP then calculated the cells in r²SCAN+rVV10 at one k-point, without spin. A cell counts as relaxed if no force is over 0.15 eV/Å. A learned potential proposes how the ions follow a strain or a field, and directions in which it slides are pinned. That can leave one cell's modulus a fifth too high. The moduli are Voigt's averages, an upper bound. Neighbours are counted within 1.32 times the cation's usual distance to its three nearest anions, and their means are over the cations. The mean bond length averages each kind of bond's median. The formation energy is from the elements' crystals and molecules, whose runs had their own cutoff and k-meshes, with no correction. The electrons' responses are plain r²SCAN's. The spectrum is of independent electrons on a finer mesh, with the empty bands raised by HSE06's shift. Tauc's line is fitted where α is 30,000 to 200,000 per cm, and no gap is given where it ends well below the cells' lowest transitions. The index is at 633 nm, from ε∞ in a finite field, with that spectrum's dispersion.", "check_against_measurements": {"summary": "Against measurements on dense films and bulk glasses of oxides and oxynitrides, this method's mean error, and its root-mean-square error in a change, were: density 1% low and 5% (45 cases); Young's modulus 18% low and 21% (29 cases); index 1% high and 3% (34 cases); dielectric constant κ 3% low and 37% (76 cases); Tauc gap 13% low and 23% (31 cases, and 1 with no value). Over amorphous materials of all sorts, they were 1% high and 2% for 50 bond lengths, and 1% high and 13% for 53 coordination numbers. No formation energy or thermal conductivity was compared.", "properties": {"density": {"bar": "met", "least_change_taken_as_resolved": "12%"}, "Young's modulus": {"bar": "missed, with an error in a change of 21% (23% among films), against a bar of 11% and 64% for predicting no change", "least_change_taken_as_resolved": "26%"}, "refractive index": {"bar": "missed, with an error in a change of 4.1% among films, against a bar of 3.5% and 19% for predicting no change", "least_change_taken_as_resolved": "7%"}, "dielectric constant κ": {"bar": "missed, with an error in a change of 37% (45% among films), against a bar of 15% and 90% for predicting no change", "least_change_taken_as_resolved": "57%"}, "Tauc gap": {"bar": "missed, with an error in a change of 23%, against a bar of 9% and 39% for predicting no change", "least_change_taken_as_resolved": "26%"}, "mean bond length": {"bar": "missed, with an error in a change of 2.7% among films, against a bar of 2% and 22% for predicting no change", "least_change_taken_as_resolved": "4%"}, "mean coordination number": {"bar": "missed, with an error in a change of 13% (15% among films), against a bar of 10% and 69% for predicting no change", "least_change_taken_as_resolved": "17%"}}}, "atoms_in_the_cell": {"Hf": 21, "O": 66, "Si": 3, "Ti": 9}, "density_g_per_cm3": 7.264, "youngs_modulus_gpa": 141.983, "mean_coordination": 5.879, "mean_bond_length_angstrom": 2.026, "formation_energy_ev_per_atom": -3.536, "static_dielectric_constant": 18.45, "refractive_index": 2.101, "tauc_gap_ev": 4.278, "bulk_modulus_gpa": 117.755, "shear_modulus_gpa": 54.649, "electronic_dielectric_constant": 4.257, "hse06_gap_between_levels_at_gamma_ev": 4.345, "failures": [], "structure_from_the_learned_potential": {"cubic_cell_side_angstrom": 10.685, "positions_angstrom": {"Hf": [[9.758, 9.909, 10.317], [0.801, 0.251, 7.309], [2.657, 3.124, 9.005], [2.187, 10.624, 4.503], [0.369, 6.951, 6.43], [4.268, 1.369, 0.972], [2.827, 7.03, 3.315], [7.58, 8.441, 1.677], [3.561, 6.223, 6.411], [8.266, 6.61, 4.37], [8.822, 9.024, 7.382], [7.477, 4.999, 1.409], [7.128, 0.914, 6.48], [9.58, 0.884, 3.997], [4.19, 3.431, 3.588], [7.091, 6.162, 7.149], [5.24, 8.588, 4.835], [7.41, 3.482, 4.13], [2.075, 6.34, 9.224], [2.13, 4.651, 1.265], [9.609, 6.053, 9.846]], "O": [[0.981, 7.569, 2.725], [4.207, 6.824, 9.016], [5.936, 4.226, 2.908], [0.849, 10.213, 0.388], [8.173, 0.047, 2.533], [9.599, 8.156, 9.237], [0.216, 6.003, 8.209], [6.825, 7.57, 5.521], [8.69, 10.445, 5.839], [4.719, 9.693, 8.924], [4.04, 2.105, 9.89], [2.85, 1.869, 4.564], [9.898, 10.564, 8.409], [10.224, 6.004, 4.745], [8.294, 6.715, 0.544], [5.891, 5.2, 0.221], [3.297, 2.991, 1.757], [2.194, 7.479, 7.485], [3.104, 4.774, 10.165], [1.179, 3.028, 10.648], [1.005, 3.963, 5.278], [9.111, 8.27, 3.602], [2.199, 10.54, 8.837], [9.683, 8.781, 1.365], [5.901, 8.071, 0.309], [0.566, 0.938, 5.403], [0.368, 4.216, 2.221], [1.988, 6.664, 5.18], [7.07, 2.303, 10.071], [8.95, 7.109, 6.584], [2.405, 8.359, 9.836], [7.706, 9.822, 10.619], [2.532, 4.877, 7.73], [0.404, 9.989, 3.499], [1.315, 2.225, 7.633], [2.803, 4.974, 3.159], [3.655, 4.207, 5.508], [4.454, 6.714, 4.53], [8.116, 5.034, 8.504], [7.85, 2.779, 1.972], [9.42, 2.905, 4.536], [7.058, 6.744, 2.688], [3.333, 9.072, 3.862], [9.134, 4.246, 0.2], [7.166, 10.257, 7.96], [3.319, 10.38, 0.748], [3.759, 2.617, 7.261], [7.521, 1.448, 4.426], [0.759, 5.954, 0.061], [4.435, 8.177, 6.682], [3.378, 6.59, 1.314], [4.9, 1.482, 3.071], [8.58, 2.109, 7.502], [6.071, 0.543, 1.233], [6.197, 2.736, 7.524], [5.664, 2.956, 5.192], [5.327, 5.096, 7.066], [5.751, 10.552, 5.233], [7.574, 4.97, 5.534], [6.13, 9.183, 3.045], [7.069, 7.788, 8.368], [9.437, 1.287, 0.105], [8.648, 4.911, 3.179], [10.534, 1.725, 2.446], [2.553, 10.133, 6.399], [0.103, 8.932, 6.624]], "Si": [[4.978, 3.509, 6.592], [10.487, 8.633, 2.779], [2.222, 9.878, 10.375]], "Ti": [[10.456, 4.328, 3.967], [6.349, 0.336, 3.309], [6.366, 9.126, 9.394], [4.769, 6.572, 0.033], [10.331, 2.778, 0.966], [2.172, 2.886, 6.008], [7.684, 1.367, 0.817], [7.672, 3.136, 8.575], [3.326, 9.005, 7.973]]}}, "structure_relaxed_by_dft": {"cubic_cell_side_angstrom": 10.674, "positions_angstrom": {"Hf": [[9.746, 9.897, 10.3], [0.784, 0.247, 7.291], [2.655, 3.131, 8.998], [2.189, 10.617, 4.482], [0.37, 6.937, 6.423], [4.276, 1.383, 0.974], [2.831, 7.032, 3.327], [7.571, 8.421, 1.668], [3.563, 6.216, 6.415], [8.258, 6.602, 4.364], [8.808, 9.008, 7.362], [7.454, 4.992, 1.422], [7.108, 0.914, 6.473], [9.57, 0.883, 4.008], [4.176, 3.436, 3.588], [7.094, 6.152, 7.147], [5.249, 8.576, 4.83], [7.398, 3.475, 4.126], [2.058, 6.345, 9.225], [2.131, 4.661, 1.274], [9.591, 6.04, 9.844]], "O": [[0.984, 7.551, 2.713], [4.196, 6.821, 8.981], [5.925, 4.225, 2.894], [0.844, 10.203, 0.404], [8.163, 0.042, 2.527], [9.578, 8.139, 9.219], [0.215, 6.0, 8.213], [6.835, 7.575, 5.535], [8.692, 10.447, 5.836], [4.703, 9.681, 8.914], [4.044, 2.117, 9.881], [2.851, 1.878, 4.555], [9.873, 10.548, 8.396], [10.213, 5.994, 4.739], [8.272, 6.706, 0.547], [5.894, 5.198, 0.188], [3.289, 2.994, 1.758], [2.18, 7.48, 7.478], [3.097, 4.783, 10.155], [1.179, 3.019, 10.618], [1.014, 3.967, 5.262], [9.103, 8.263, 3.603], [2.17, 10.52, 8.827], [9.668, 8.762, 1.355], [5.891, 8.056, 0.3], [0.57, 0.944, 5.387], [0.373, 4.207, 2.216], [1.994, 6.659, 5.178], [7.056, 2.303, 10.062], [8.949, 7.082, 6.583], [2.406, 8.346, 9.845], [7.699, 9.805, 10.606], [2.528, 4.879, 7.722], [0.409, 9.975, 3.489], [1.322, 2.22, 7.617], [2.799, 4.975, 3.167], [3.658, 4.213, 5.509], [4.466, 6.7, 4.529], [8.123, 5.023, 8.492], [7.816, 2.771, 1.982], [9.406, 2.905, 4.544], [7.041, 6.728, 2.69], [3.34, 9.063, 3.866], [9.13, 4.234, 0.221], [7.151, 10.239, 7.944], [3.325, 10.381, 0.745], [3.758, 2.621, 7.259], [7.517, 1.445, 4.429], [0.75, 5.944, 0.074], [4.423, 8.173, 6.669], [3.377, 6.576, 1.314], [4.9, 1.488, 3.065], [8.576, 2.095, 7.499], [6.069, 0.529, 1.226], [6.203, 2.722, 7.504], [5.654, 2.951, 5.182], [5.329, 5.09, 7.073], [5.754, 10.538, 5.229], [7.555, 4.969, 5.522], [6.128, 9.165, 3.039], [7.051, 7.771, 8.363], [9.428, 1.284, 0.111], [8.643, 4.903, 3.172], [10.519, 1.73, 2.452], [2.543, 10.126, 6.382], [0.101, 8.921, 6.609]], "Si": [[4.979, 3.512, 6.587], [10.477, 8.62, 2.769], [2.216, 9.87, 10.371]], "Ti": [[10.449, 4.322, 3.959], [6.354, 0.332, 3.293], [6.353, 9.114, 9.382], [4.757, 6.559, 0.017], [10.33, 2.775, 0.957], [2.168, 2.885, 6.007], [7.677, 1.365, 0.814], [7.675, 3.131, 8.569], [3.314, 8.999, 7.948]]}}, "run_times": ["melt and quench on the learned potential PET-MAD-S 1.6 (with VASP's single points, to correct its pressure), 6 runs (99 to 102 atoms): 7,643 to 8,958 s each on 4 vCPUs (AMD EPYC, Intel Xeon).", "r²SCAN+rVV10 relaxation in VASP, 6 runs (99 to 102 atoms): 485 to 2,100 s each on 16 vCPUs (AMD EPYC, Intel Xeon).", "r²SCAN response to a field in VASP, 4 runs (99 to 102 atoms): 884 to 2,368 s each on 16 vCPUs (AMD EPYC, Intel Xeon).", "r²SCAN+rVV10 force constants in VASP, 4 runs (99 to 102 atoms): 662 to 883 s each on 16 vCPUs (AMD EPYC, Intel Xeon).", "r²SCAN+rVV10 elastic constants in VASP, 6 runs (99 to 102 atoms): 850 to 2,751 s each on 16 vCPUs (AMD EPYC, Intel Xeon).", "HSE06 levels in VASP, 4 runs (99 to 102 atoms): 264 to 379 s each on 16 vCPUs (AMD EPYC).", "r²SCAN optical spectrum in VASP, 4 runs (99 to 102 atoms): 771 to 1,063 s each on 16 vCPUs (AMD EPYC)."]}